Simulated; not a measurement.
{"formula": "Ag2CdGeS4", "space_group": "Pna2_1", "property": "surface energy and band edges", "of": {"face": "(1 1 0)", "termination": "S, with Ag3GeS at 0.18 Å beneath it as cut"}, "method": {"name": "r²SCAN on a slab, with HSE06 for the band edges that are marked so", "program": "dft", "known_error": "In our tests on ten faces, ionisation energies were on average 0.4 eV off in HSE06 and 0.8 in r²SCAN, and up to 1.1 and 1.7 too low (MgO), and seven faces' affinities 0.3 and 0.4 eV off on average, and up to 0.9 and 1.2; the surface energy is untested."}, "notes": ["Those differ slightly, which adds to the error of any difference between the runs, and can by itself fail a check.", "The band edges are the crystal's own, and leave out the face's states in the gap.", "The cut breaks 5.7 Ag–S (2.54 to 2.58 Å) and 1.9 Ge–S (2.24 Å) bonds per nm², for the two new faces together.", "The slab is bare and stoichiometric. A learned potential (PET-OMat) chose its cut and starting positions, from which r²SCAN relaxed it, with its middle held. A reconstruction may have been missed.", "The remaining notes are on the crystal's structure and ground state.", "r²SCAN puts Cu's and Ag's filled d levels too high, so such a compound's gap is typically 0.6 to 1.1 eV too narrow, and can close."], "values": {"surface_energy_J_per_m2": 0.41, "ionisation_energy_eV": 6.16, "electron_affinity_eV": 4.85, "ionisation_energy_hse06_eV": 6.64, "electron_affinity_hse06_eV": 4.63, "gap_at_face_eV": 1.0, "filled_surface_states_above_valence_top_eV": 0.31, "tensile_surface_stress_averaged_over_directions_N_per_m": 0.1, "outer_atoms_move_out_from_slab_middle_A": {"S": 0.32}}, "structure": {"cell": {"a": 13.821, "b": 8.041, "c": 6.639}, "sites": [["Ag", "4a", 0.0758, 0.2413, 0], ["Ag", "4a", 0.1604, 0.9995, 0.482], ["Cd", "4a", 0.1583, 0.4877, 0.4908], ["Ge", "4a", 0.0902, 0.7424, 0.9971], ["S", "4a", 0.0606, 0.2417, 0.615], ["S", "4a", 0.092, 0.7455, 0.6621], ["S", "4a", 0.164, 0.5132, 0.1074], ["S", "4a", 0.1648, 0.973, 0.1041]], "relaxed_in": "r²SCAN", "starting_structure": "a calculated one from the Materials Project", "slab": {"atoms": 96, "thickness_A": 20.9, "surface_cell": {"a": 6.64, "b": 15.99, "gamma": 90.0}}}, "ground_state": {"method": "r²SCAN", "program": "dft", "energy_above_hull_meV_per_atom": 0, "magnetic_order": "none"}, "notes_on_the_results": {"notes": ["Another cut of this face gives 0.46 J/m²."]}, "run_times": {"this_property": ["The learned potential PET-OMat, first guess at the structure, which DFT may not use (32 atoms): 8 s on 4 vCPUs (Intel Xeon).", "The learned potential PET-OMat, screening and relaxations of candidate slabs, 3 runs (at most 128 atoms): from 2.0 min (1 face) to 11 min (14 faces) on 16 vCPUs (AMD EPYC), summing to 15 min.", "r²SCAN relaxation in a fixed cell, 8 runs (cell with vacuum): from 32 s (32 atoms, 6 k-points, 6 steps) to 3.5 min (96 atoms, 6 k-points, 6 steps) on 16 vCPUs (AMD EPYC), summing to 14 min.", "r²SCAN single point, 9 runs (cell with vacuum): from 28 s (32 atoms, 12 k-points) to 1.8 min (96 atoms, 8 k-points) on 16 vCPUs (AMD EPYC), summing to 9.0 min.", "r²SCAN single point, 6 runs: from 27 s (32 atoms, 4 k-points, cell with vacuum) to 76 s (32 atoms, 32 k-points) on 4 vCPUs (AMD EPYC), summing to 5.5 min.", "r²SCAN single point with band energies, 4 runs (cell with vacuum): from 2.5 min (64 atoms, 12 k-points, bands at 20 k-points) to 4.1 min (96 atoms, 8 k-points, bands at 14 k-points) on 16 vCPUs (AMD EPYC), summing to 14 min.", "r²SCAN single point with band energies, 2 runs (32 atoms, bands at 1 k-point): 47 s (18 k-points) and 50 s (24 k-points) on 4 vCPUs (AMD EPYC).", "HSE06 single point (32 atoms, 16 k-points): 48 s on 32 vCPUs (AMD EPYC).", "HSE06 single point, 2 runs (cell with vacuum): 9.8 min (32 atoms, 4 k-points) and 24 min (64 atoms, 2 k-points) on 16 vCPUs (AMD EPYC).", "HSE06 single point, 2 runs (64 atoms, 2 k-points, cell with vacuum): 28 to 48 min each on 32 vCPUs (AMD EPYC).", "Together these used 64 vCPU-hours.", "These runs were for 4 cuts of its faces together."]}}